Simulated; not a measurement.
{"material": "Nb₃Ir on O-terminated diamond(111)", "family": "contacts to diamond", "design": {"semiconductor": "diamond", "face": "(111)", "contact": "Nb3Ir", "termination": "O"}, "name": "Nb₃Ir on O-terminated diamond(111)", "semiconductor": "diamond", "semiconductor_face": "(111)", "contact": "Nb3Ir", "contact_structure": "relaxed from COD 4124664", "contact_space_group": "Pm-3n", "spin": "none, so any magnetic order is left out", "terminating_element": "O", "segregated_element": null, "method": "Periodic cells of alternating semiconductor and contact, each with two interfaces and its own orientation of the contact, which takes the strain. The learned potential PET-MAD chose each cell's endings and arrangement. Our DFT code then relaxed all but the semiconductor's middle in r²SCAN (with that build's own PAW datasets, at 570 eV). That build's own runs of the bulk crystals set its energies and levels against tables of the crystals' lattices, energies of formation and HSE06 band edges. Those tables and the comparison with measurements were made beforehand, with older builds of our DFT code. A barrier joins r²SCAN's Fermi level to the bulk's HSE06 band edges through the electrostatic potential in that middle, with spin–orbit coupling in the valence edge. It and the interface energy are means of the cell's two interfaces. The interface energy is against the bulk semiconductor and the strained contact, whose strain energy is the learned potential's, at the chemical potentials given, which are in the middle of any range that is left free, and against the pure element for any added atoms. That with no reservoir has each cell at the potentials that favour it least, of those that the two crystals allow. A relaxation has settled once its forces are under 0.12 eV/Å and the next step promises under 0.03 eV, or once they are under 0.35 eV/Å and two steps have gained under 0.03 eV.", "check_against_measurements": {"summary": "This method failed its comparison with measurements on such contacts. Against published hole barriers of 38 contacts on bare or terminated diamond, it was 0.62 eV off (root mean square), and 0.31 eV too high on average. The difference between two contacts or terminations was 0.66 eV off, which ties with the 0.67 eV of predicting none. Compounds and interface energies are unchecked. That comparison came before terminated faces were made to keep their order, and a rerun of most of those cases was no better. The calculated gap is 5.30 eV, against a measured 5.47 (as quoted by Baumann and Nemanich, Journal of Applied Physics 83, 2072, 1998). So these values are this method's, and aren't known to be a real contact's.", "properties": {}}, "notes": ["every interface is clean and at 0 K; the search lets the outer 3 to 4 Å of each crystal mix, which for a reactive metal can take up most or all of the contact, as that may be only 11 Å thick", "the search is short and can miss the lowest arrangement, and the barriers have no image lowering or band bending", "the k-mesh is shifted to leave out the zone's centre, so states at a band's very edge aren't sampled; a negative barrier means that the Fermi level lies in the band, and its size is rough", "VASP supplied the band edges' small steps from the k-mesh to the true extrema, and the spin–orbit shift", "each face has one terminating atom for each of its outer atoms, and the search favoured arrangements that keep that layer on it under the contact"], "electron_barrier_eV": 3.45, "hole_barrier_eV": 1.85, "hse06_band_gap_eV": 5.3, "interface_energy_J_per_m2": null, "interface_energy_with_no_reservoir_J_per_m2": null, "values_are": "means over the cells", "cells_without_a_result": 0, "barrier_standard_error_eV": 0.37, "barrier_standard_error_is": "from the 0.52 eV by which such a contact's cells usually scatter", "chemical_potentials_against_the_elements_eV": {"C": 0.0, "Nb": -0.33, "Ir": -0.98}, "cells": [{"contact_face": "(111)", "contact_strains_percent": [3.7, 3.7], "area_angstrom2": 49.4, "formula": "C162Ir9Nb30O18", "electron_barrier_eV": 3.45, "hole_barrier_eV": 1.85, "interface_energy_J_per_m2": null, "k_mesh": [4, 4, 1], "largest_force_eV_per_angstrom": 0.247, "relaxation_settled": true, "thickest_mixed_layer_angstrom": 0.0, "contact_atoms": 39, "contact_atoms_over_3.6_angstrom_from_the_semiconductors": 27, "structure_from_the_learned_potential": {"lattice_angstrom": [[7.553, -0.0, 0.0], [-3.777, 6.541, 0.0], [2.532, -1.706, 34.686]], "species": ["Nb", "Nb", "Nb", "Ir", "Nb", "Ir", "Nb", "Nb", "Nb", "Nb", "Nb", "O", "O", "O", "O", "O", "O", "O", "O", "O", "C", "C", "C", "C", "C", "C", "C", "C", "C", "C", "C", "C", "C", "C", "C", "C", "C", "C", "C", "C", "C", "C", "C", "C", "C", "C", "C", "C", "C", "C", "C", "C", "C", "C", "C", "C", "C", "C", "C", "C", "C", "C", "C", "C", "C", "C", "C", "C", "C", "C", "C", "C", "C", "C", "C", "C", "C", "C", "C", "C", "C", "C", "C", "C", "C", "C", "C", "C", "C", "C", "C", "C", "C", "C", "C", "C", "C", "C", "C", "C", "C", "C", "C", "C", "C", "C", "C", "C", "C", "C", "C", "C", "C", "C", "C", "C", "C", "C", "C", "C", "C", "C", "C", "C", "C", "C", "C", "C", "C", "C", "C", "C", "C", "C", "C", "C", "C", "C", "C", "C", "C", "C", "C", "C", "C", "C", "C", "C", "C", "C", "C", "C", "C", "C", "C", "C", "C", "C", "C", "C", "C", "C", "C", "C", "C", "C", "C", "C", "C", "C", "C", "C", "C", "C", "C", "C", "C", "C", "C", "C", "C", "C", "O", "O", "O", "O", "O", "O", "O", "O", "O", "Nb", "Nb", "Nb", "Nb", "Nb", "Nb", "Ir", "Ir", "Nb", "Nb", "Nb", "Ir", "Nb", "Nb", "Nb", "Ir", "Nb", "Nb", "Nb", "Ir", "Nb", "Nb", "Nb", "Ir", "Nb", "Nb", "Nb", "Ir"], "cartesian_positions_angstrom": [[1.026, 6.493, -13.868], [1.844, 1.391, -13.857], [4.608, 3.316, -13.836], [0.101, 3.733, -13.247], [6.486, 0.861, -12.033], [3.7, 1.721, -12.095], [-2.522, 5.94, -11.446], [2.7, 4.419, -11.438], [0.182, 5.823, -11.25], [-1.634, 3.377, -11.248], [1.171, 2.244, -11.216], [6.286, 0.748, -9.99], [-1.256, 5.047, -9.909], [3.83, 5.118, -9.907], [1.294, 0.736, -9.875], [1.333, 5.04, -9.876], [2.524, 2.941, -9.87], [3.776, 0.679, -9.861], [-0.056, 2.96, -9.841], [4.929, 2.876, -9.768], [6.291, 0.732, -8.581], [3.787, 5.095, -8.5], [3.778, 0.721, -8.486], [1.266, 0.732, -8.48], [-1.257, 5.082, -8.475], [1.278, 5.078, -8.479], [2.517, 2.919, -8.469], [-0.014, 2.917, -8.454], [5.015, 2.897, -8.424], [2.525, 5.824, -7.995], [-0.009, 1.452, -7.986], [-2.514, 5.817, -7.972], [0.008, 5.807, -7.969], [5.039, 1.441, -7.966], [2.522, 1.456, -7.965], [1.259, 3.638, -7.945], [3.772, 3.643, -7.943], [-1.268, 3.635, -7.935], [2.523, 5.822, -6.436], [-0.01, 1.45, -6.432], [5.036, 1.441, -6.426], [-2.516, 5.816, -6.426], [2.514, 1.456, -6.423], [0.004, 5.809, -6.422], [3.763, 3.641, -6.413], [1.255, 3.637, -6.413], [-1.267, 3.636, -6.408], [7.555, 0.002, -5.91], [1.252, 2.181, -5.908], [1.263, 6.538, -5.908], [6.291, 2.177, -5.907], [2.52, -0.001, -5.909], [2.512, 4.368, -5.899], [3.775, 2.179, -5.906], [-0.006, 4.359, -5.895], [5.029, 4.364, -5.899], [-0.0, 0.001, -4.368], [1.26, 2.179, -4.369], [2.517, 4.367, -4.364], [3.781, 2.178, -4.368], [-1.256, 2.177, -4.37], [1.26, 6.54, -4.369], [-1.257, 6.543, -4.371], [0.004, 4.364, -4.362], [5.035, 4.366, -4.366], [5.039, 2.909, -3.853], [3.778, 5.09, -3.848], [6.294, 0.727, -3.851], [0.001, 2.908, -3.852], [-1.257, 5.09, -3.851], [1.26, 0.727, -3.853], [2.522, 2.909, -3.853], [1.261, 5.09, -3.848], [3.777, 0.725, -3.854], [5.036, 2.907, -2.313], [3.777, 5.088, -2.313], [6.294, 0.727, -2.313], [0.0, 2.907, -2.313], [-1.259, 5.088, -2.313], [1.259, 0.727, -2.313], [2.518, 2.907, -2.313], [1.259, 5.088, -2.313], [3.777, 0.727, -2.313], [-1.259, 3.634, -1.799], [-2.518, 5.814, -1.799], [0.0, 1.454, -1.799], [1.259, 3.634, -1.799], [-0.0, 5.814, -1.799], [2.518, 1.454, -1.799], [3.777, 3.634, -1.799], [2.518, 5.814, -1.799], [5.036, 1.454, -1.799], [-1.259, 3.634, -0.257], [-2.518, 5.814, -0.257], [0.0, 1.454, -0.257], [1.259, 3.634, -0.257], [-0.0, 5.814, -0.257], [2.518, 1.454, -0.257], [3.777, 3.634, -0.257], [2.518, 5.814, -0.257], [5.036, 1.454, -0.257], [0.0, 4.361, 0.257], [-1.259, 6.541, 0.257], [1.259, 2.18, 0.257], [2.518, 4.361, 0.257], [1.259, 6.541, 0.257], [3.777, 2.18, 0.257], [5.036, 4.361, 0.257], [0.0, 0.0, 0.257], [-1.259, 2.18, 0.257], [0.0, 4.361, 1.799], [-1.259, 6.541, 1.799], [1.259, 2.18, 1.799], [2.518, 4.361, 1.799], [1.259, 6.541, 1.799], [3.777, 2.18, 1.799], [5.036, 4.361, 1.799], [0.0, 0.0, 1.799], [-1.259, 2.18, 1.799], [1.259, 5.088, 2.313], [3.777, 0.727, 2.313], [2.518, 2.907, 2.313], [3.777, 5.088, 2.313], [6.294, 0.727, 2.313], [5.036, 2.907, 2.313], [-1.259, 5.088, 2.313], [1.259, 0.727, 2.313], [-0.0, 2.907, 2.313], [1.255, 5.089, 3.852], [3.778, 0.728, 3.851], [2.517, 2.909, 3.851], [3.776, 5.089, 3.852], [6.297, 0.726, 3.852], [5.034, 2.906, 3.853], [-1.262, 5.088, 3.851], [1.258, 0.728, 3.847], [0.001, 2.907, 3.855], [0.002, 1.45, 4.364], [1.26, 3.638, 4.367], [5.037, 1.451, 4.36], [2.518, 1.453, 4.354], [-1.26, 3.635, 4.365], [-0.005, 5.816, 4.367], [3.775, 3.636, 4.364], [2.516, 5.813, 4.366], [-2.52, 5.82, 4.363], [5.038, 1.449, 5.892], [2.519, 1.452, 5.887], [0.0, 1.447, 5.898], [1.259, 3.636, 5.903], [3.777, 3.638, 5.899], [-1.261, 3.633, 5.901], [0.001, 5.812, 5.908], [2.523, 5.813, 5.908], [-2.518, 5.814, 5.901], [1.261, 2.179, 6.403], [3.779, 2.178, 6.396], [5.037, -0.002, 6.416], [-1.252, 2.172, 6.405], [-0.004, 4.356, 6.418], [2.516, 0.004, 6.414], [-2.524, 4.369, 6.413], [2.524, 4.362, 6.422], [3.778, 6.533, 6.428], [3.792, 2.177, 7.925], [1.263, 2.178, 7.935], [-1.248, 2.166, 7.934], [1.254, 6.535, 7.964], [-2.519, 4.372, 7.95], [-0.006, 4.356, 7.959], [2.513, 0.01, 7.963], [2.525, 4.358, 7.975], [3.772, 6.53, 7.985], [5.062, 2.918, 8.409], [2.537, 2.895, 8.443], [0.005, 2.894, 8.463], [3.778, 0.733, 8.465], [1.239, 0.739, 8.466], [1.252, 5.078, 8.47], [-1.263, 5.095, 8.478], [6.285, 0.714, 8.492], [3.78, 5.079, 8.558], [5.147, 2.937, 9.756], [2.582, 2.862, 9.83], [-1.254, 5.137, 9.856], [0.002, 2.866, 9.863], [1.184, 0.777, 9.863], [1.235, 5.075, 9.867], [6.249, 0.689, 9.9], [3.784, 0.764, 9.898], [3.781, 5.074, 9.972], [1.355, 3.56, 11.212], [4.16, 2.434, 11.24], [-1.436, 6.548, 11.238], [1.264, 6.412, 11.441], [-0.185, 1.396, 11.436], [3.614, 4.968, 11.981], [-1.173, 4.113, 12.09], [2.43, 2.088, 13.239], [5.482, 2.504, 13.825], [0.691, 4.448, 13.85], [-2.271, 5.883, 13.866], [2.548, 6.464, 14.363], [0.644, 2.058, 15.15], [3.466, 3.69, 15.15], [3.475, 0.463, 15.14], [-1.239, 4.231, 15.973], [-3.148, 6.442, 16.621], [1.625, 4.789, 16.622], [5.361, 1.495, 16.641], [2.531, 2.06, 17.333], [4.43, 4.223, 18.051], [-0.34, 5.876, 18.052], [-0.29, 2.631, 18.039], [2.531, 6.436, 18.703], [4.417, 2.071, 19.531], [1.599, 0.436, 19.524], [1.594, 3.665, 19.541], [-1.257, 4.203, 20.305]]}, "structure_relaxed_in_r2scan": {"lattice_angstrom": [[7.553, 0.0, 0.0], [-3.777, 6.541, 0.0], [2.631, -1.645, 34.64]], "species": ["Nb", "Nb", "Nb", "Ir", "Nb", "Ir", "Nb", "Nb", "Nb", "Nb", "Nb", "O", "O", "O", "O", "O", "O", "O", "O", "O", "C", "C", "C", "C", "C", "C", "C", "C", "C", "C", "C", "C", "C", "C", "C", "C", "C", "C", "C", "C", "C", "C", "C", "C", "C", "C", "C", "C", "C", "C", "C", "C", "C", "C", "C", "C", "C", "C", "C", "C", "C", "C", "C", "C", "C", "C", "C", "C", "C", "C", "C", "C", "C", "C", "C", "C", "C", "C", "C", "C", "C", "C", "C", "C", "C", "C", "C", "C", "C", "C", "C", "C", "C", "C", "C", "C", "C", "C", "C", "C", "C", "C", "C", "C", "C", "C", "C", "C", "C", "C", "C", "C", "C", "C", "C", "C", "C", "C", "C", "C", "C", "C", "C", "C", "C", "C", "C", "C", "C", "C", "C", "C", "C", "C", "C", "C", "C", "C", "C", "C", "C", "C", "C", "C", "C", "C", "C", "C", "C", "C", "C", "C", "C", "C", "C", "C", "C", "C", "C", "C", "C", "C", "C", "C", "C", "C", "C", "C", "C", "C", "C", "C", "C", "C", "C", "C", "C", "C", "C", "C", "C", "C", "O", "O", "O", "O", "O", "O", "O", "O", "O", "Nb", "Nb", "Nb", "Nb", "Nb", "Nb", "Ir", "Ir", "Nb", "Nb", "Nb", "Ir", "Nb", "Nb", "Nb", "Ir", "Nb", "Nb", "Nb", "Ir", "Nb", "Nb", "Nb", "Ir", "Nb", "Nb", "Nb", "Ir"], "cartesian_positions_angstrom": [[1.039, 6.477, -13.858], [1.752, 1.394, -13.836], [4.58, 3.307, -13.826], [0.043, 3.727, -13.19], [6.514, 0.895, -12.01], [3.649, 1.732, -12.139], [-2.543, 5.927, -11.458], [2.757, 4.415, -11.463], [0.205, 5.836, -11.248], [-1.678, 3.407, -11.255], [1.173, 2.286, -11.219], [6.289, 0.736, -9.984], [-1.259, 5.056, -9.914], [3.831, 5.112, -9.9], [1.28, 0.744, -9.884], [1.329, 5.042, -9.876], [2.518, 2.941, -9.861], [3.759, 0.698, -9.873], [-0.079, 2.959, -9.84], [4.928, 2.874, -9.761], [6.291, 0.73, -8.574], [3.787, 5.092, -8.5], [3.773, 0.722, -8.497], [1.266, 0.733, -8.489], [-1.258, 5.083, -8.476], [1.278, 5.075, -8.481], [2.514, 2.918, -8.47], [-0.017, 2.916, -8.458], [5.014, 2.897, -8.417], [2.526, 5.822, -7.995], [-0.006, 1.451, -7.992], [-2.514, 5.817, -7.977], [0.006, 5.81, -7.976], [5.033, 1.44, -7.971], [2.521, 1.455, -7.969], [1.256, 3.634, -7.949], [3.768, 3.644, -7.941], [-1.267, 3.635, -7.937], [2.523, 5.821, -6.435], [-0.007, 1.449, -6.439], [5.039, 1.442, -6.432], [-2.516, 5.817, -6.427], [2.517, 1.454, -6.427], [0.006, 5.81, -6.428], [3.769, 3.642, -6.413], [1.255, 3.637, -6.415], [-1.265, 3.636, -6.407], [7.555, 0.002, -5.916], [1.255, 2.179, -5.912], [1.263, 6.541, -5.914], [6.293, 2.174, -5.914], [2.522, -0.002, -5.913], [2.515, 4.366, -5.905], [3.778, 2.178, -5.913], [-0.004, 4.36, -5.901], [5.032, 4.365, -5.904], [0.0, -0.0, -4.371], [1.26, 2.179, -4.368], [2.514, 4.367, -4.366], [3.778, 2.176, -4.371], [-1.259, 2.179, -4.372], [1.263, 6.54, -4.371], [-1.258, 6.543, -4.368], [-0.001, 4.361, -4.363], [5.039, 4.366, -4.367], [5.035, 2.909, -3.856], [3.778, 5.088, -3.854], [6.296, 0.725, -3.854], [0.001, 2.906, -3.855], [-1.258, 5.092, -3.851], [1.259, 0.726, -3.855], [2.52, 2.91, -3.856], [1.257, 5.09, -3.85], [3.779, 0.724, -3.856], [5.036, 2.907, -2.313], [3.777, 5.088, -2.313], [6.294, 0.727, -2.313], [0.0, 2.907, -2.313], [-1.259, 5.088, -2.313], [1.259, 0.727, -2.313], [2.518, 2.907, -2.313], [1.259, 5.088, -2.313], [3.777, 0.727, -2.313], [-1.259, 3.634, -1.799], [-2.518, 5.814, -1.799], [0.0, 1.454, -1.799], [1.259, 3.634, -1.799], [0.0, 5.814, -1.799], [2.518, 1.454, -1.799], [3.777, 3.634, -1.799], [2.518, 5.814, -1.799], [5.036, 1.454, -1.799], [-1.259, 3.634, -0.257], [-2.518, 5.814, -0.257], [0.0, 1.454, -0.257], [1.259, 3.634, -0.257], [0.0, 5.814, -0.257], [2.518, 1.454, -0.257], [3.777, 3.634, -0.257], [2.518, 5.814, -0.257], [5.036, 1.454, -0.257], [0.0, 4.361, 0.257], [-1.259, 6.541, 0.257], [1.259, 2.18, 0.257], [2.518, 4.361, 0.257], [1.259, 6.541, 0.257], [3.777, 2.18, 0.257], [5.036, 4.361, 0.257], [0.0, 0.0, 0.257], [-1.259, 2.18, 0.257], [0.0, 4.361, 1.799], [-1.259, 6.541, 1.799], [1.259, 2.18, 1.799], [2.518, 4.361, 1.799], [1.259, 6.541, 1.799], [3.777, 2.18, 1.799], [5.036, 4.361, 1.799], [0.0, 0.0, 1.799], [-1.259, 2.18, 1.799], [1.259, 5.088, 2.313], [3.777, 0.727, 2.313], [2.518, 2.907, 2.313], [3.777, 5.088, 2.313], [6.294, 0.727, 2.313], [5.036, 2.907, 2.313], [-1.259, 5.088, 2.313], [1.259, 0.727, 2.313], [0.0, 2.907, 2.313], [1.254, 5.088, 3.853], [3.777, 0.728, 3.852], [2.516, 2.907, 3.854], [3.772, 5.09, 3.855], [6.293, 0.724, 3.855], [5.032, 2.903, 3.856], [-1.261, 5.086, 3.854], [1.255, 0.726, 3.851], [-0.002, 2.908, 3.855], [-0.001, 1.451, 4.364], [1.257, 3.636, 4.365], [5.035, 1.448, 4.366], [2.515, 1.449, 4.361], [-1.263, 3.633, 4.368], [-0.004, 5.816, 4.366], [3.775, 3.637, 4.368], [2.511, 5.812, 4.37], [-2.521, 5.816, 4.367], [5.034, 1.445, 5.902], [2.52, 1.45, 5.898], [-0.004, 1.447, 5.902], [1.256, 3.633, 5.907], [3.773, 3.639, 5.908], [-1.261, 3.633, 5.91], [-0.007, 5.815, 5.91], [2.518, 5.814, 5.914], [-2.523, 5.812, 5.91], [1.26, 2.174, 6.41], [3.778, 2.178, 6.404], [5.032, -0.006, 6.426], [-1.259, 2.171, 6.413], [-0.004, 4.361, 6.428], [2.509, 0.002, 6.426], [-2.526, 4.367, 6.424], [2.518, 4.363, 6.431], [3.773, 6.535, 6.435], [3.78, 2.175, 7.932], [1.259, 2.178, 7.944], [-1.254, 2.168, 7.943], [1.249, 6.533, 7.978], [-2.521, 4.37, 7.961], [-0.009, 4.356, 7.97], [2.509, 0.003, 7.974], [2.52, 4.358, 7.984], [3.764, 6.529, 7.992], [5.052, 2.916, 8.414], [2.531, 2.894, 8.452], [0.0, 2.894, 8.472], [3.769, 0.73, 8.476], [1.234, 0.735, 8.474], [1.248, 5.076, 8.488], [-1.264, 5.089, 8.496], [6.278, 0.716, 8.497], [3.775, 5.08, 8.562], [5.137, 2.942, 9.759], [2.591, 2.854, 9.834], [-1.252, 5.116, 9.873], [-0.009, 2.871, 9.863], [1.174, 0.769, 9.867], [1.23, 5.064, 9.884], [6.228, 0.692, 9.899], [3.772, 0.753, 9.912], [3.776, 5.081, 9.971], [1.343, 3.515, 11.222], [4.182, 2.403, 11.245], [-1.48, 6.527, 11.242], [1.269, 6.415, 11.464], [-0.253, 1.392, 11.461], [3.56, 4.928, 11.969], [-1.128, 4.092, 12.139], [2.481, 2.078, 13.198], [5.488, 2.504, 13.816], [0.772, 4.422, 13.835], [-2.292, 5.879, 13.866], [2.577, 6.485, 14.367], [0.694, 2.067, 15.159], [3.503, 3.709, 15.17], [3.491, 0.44, 15.153], [-1.21, 4.232, 15.968], [-3.12, 6.465, 16.595], [1.633, 4.796, 16.607], [5.4, 1.529, 16.599], [2.574, 2.085, 17.318], [4.491, 4.246, 18.041], [-0.26, 5.913, 18.032], [-0.249, 2.638, 18.035], [2.581, 6.475, 18.671], [4.454, 2.101, 19.476], [1.648, 0.463, 19.466], [1.663, 3.731, 19.495], [-1.197, 4.225, 20.259]]}}, {"contact_face": "(111)", "contact_strains_percent": [3.7, 3.7], "area_angstrom2": 49.4, "formula": "C180Ir9Nb30O18", "electron_barrier_eV": 3.45, "hole_barrier_eV": 1.85, "interface_energy_J_per_m2": null, "k_mesh": [4, 4, 1], "largest_force_eV_per_angstrom": 0.211, "relaxation_settled": true, "thickest_mixed_layer_angstrom": 0.0, "contact_atoms": 39, "contact_atoms_over_3.6_angstrom_from_the_semiconductors": 27, "structure_from_the_learned_potential": {"lattice_angstrom": [[7.553, -0.0, 0.0], [-3.777, 6.541, 0.0], [-1.477, 1.997, 36.75]], "species": ["Nb", "Nb", "Nb", "Ir", "Ir", "Nb", "Nb", "Nb", "Nb", "Nb", "Nb", "O", "O", "O", "O", "O", "O", "O", "O", "O", "C", "C", "C", "C", "C", "C", "C", "C", "C", "C", "C", "C", "C", "C", "C", "C", "C", "C", "C", "C", "C", "C", "C", "C", "C", "C", "C", "C", "C", "C", "C", "C", "C", "C", "C", "C", "C", "C", "C", "C", "C", "C", "C", "C", "C", "C", "C", "C", "C", "C", "C", "C", "C", "C", "C", "C", "C", "C", "C", "C", "C", "C", "C", "C", "C", "C", "C", "C", "C", "C", "C", "C", "C", "C", "C", "C", "C", "C", "C", "C", "C", "C", "C", "C", "C", "C", "C", "C", "C", "C", "C", "C", "C", "C", "C", "C", "C", "C", "C", "C", "C", "C", "C", "C", "C", "C", "C", "C", "C", "C", "C", "C", "C", "C", "C", "C", "C", "C", "C", "C", "C", "C", "C", "C", "C", "C", "C", "C", "C", "C", "C", "C", "C", "C", "C", "C", "C", "C", "C", "C", "C", "C", "C", "C", "C", "C", "C", "C", "C", "C", "C", "C", "C", "C", "C", "C", "C", "C", "C", "C", "C", "C", "C", "C", "C", "C", "C", "C", "C", "C", "C", "C", "C", "C", "C", "C", "C", "C", "C", "C", "O", "O", "O", "O", "O", "O", "O", "O", "O", "Nb", "Nb", "Nb", "Nb", "Nb", "Nb", "Ir", "Ir", "Nb", "Nb", "Nb", "Ir", "Nb", "Nb", "Nb", "Ir", "Nb", "Nb", "Nb", "Ir", "Nb", "Nb", "Nb", "Ir", "Nb", "Nb", "Nb", "Ir"], "cartesian_positions_angstrom": [[-1.425, 3.845, -13.871], [2.114, 0.587, -13.859], [1.402, 5.699, -13.837], [3.282, 3.266, -13.253], [-0.438, 5.664, -12.102], [0.186, 2.834, -11.978], [5.183, 1.331, -11.447], [0.122, 0.076, -11.443], [-2.416, 4.213, -11.232], [2.118, 4.571, -11.248], [2.539, 1.578, -11.228], [0.003, 2.926, -9.971], [6.347, 0.705, -9.908], [3.746, 5.08, -9.901], [3.811, 0.746, -9.88], [5.028, 2.816, -9.867], [1.288, 0.713, -9.875], [-1.291, 5.074, -9.854], [2.516, 2.985, -9.844], [1.178, 5.168, -9.768], [0.003, 2.918, -8.562], [6.31, 0.725, -8.499], [-1.267, 5.086, -8.482], [3.787, 0.739, -8.479], [5.038, 2.893, -8.472], [1.263, 0.732, -8.48], [3.769, 5.092, -8.469], [2.512, 2.937, -8.459], [1.243, 5.108, -8.423], [0.004, 1.468, -7.997], [-1.254, 3.631, -7.987], [5.044, 1.452, -7.965], [1.248, 3.643, -7.961], [3.778, 3.64, -7.955], [2.522, 1.466, -7.965], [2.521, 5.822, -7.95], [-2.522, 5.82, -7.962], [-0.015, 5.826, -7.938], [-1.254, 3.63, -6.43], [0.001, 1.46, -6.435], [1.256, 3.632, -6.422], [3.785, 3.635, -6.418], [5.043, 1.453, -6.422], [2.523, 1.459, -6.42], [-0.009, 5.823, -6.411], [2.524, 5.821, -6.414], [-2.521, 5.814, -6.419], [1.259, 2.182, -5.91], [6.3, 2.179, -5.915], [0.002, 4.361, -5.906], [2.525, 4.36, -5.908], [7.556, 0.006, -5.904], [3.78, 2.182, -5.909], [-2.516, 4.361, -5.91], [5.035, 0.006, -5.903], [2.513, 0.005, -5.899], [-1.256, 2.182, -4.374], [-0.003, 4.358, -4.366], [1.262, 2.178, -4.368], [2.518, 4.357, -4.371], [2.517, -0.003, -4.362], [-2.515, 4.356, -4.369], [3.781, 2.179, -4.368], [7.556, -0.001, -4.367], [5.036, -0.005, -4.37], [5.037, 2.905, -3.854], [3.776, 5.084, -3.856], [6.295, 0.724, -3.857], [0.002, 2.904, -3.853], [-1.26, 5.083, -3.853], [1.26, 0.723, -3.853], [2.523, 2.906, -3.855], [1.26, 5.085, -3.855], [3.782, 0.726, -3.858], [5.036, 2.907, -2.313], [3.777, 5.088, -2.313], [6.294, 0.727, -2.313], [0.0, 2.907, -2.313], [-1.259, 5.088, -2.313], [1.259, 0.727, -2.313], [2.518, 2.907, -2.313], [1.259, 5.088, -2.313], [3.777, 0.727, -2.313], [-1.259, 3.634, -1.799], [-2.518, 5.814, -1.799], [0.0, 1.454, -1.799], [1.259, 3.634, -1.799], [-0.0, 5.814, -1.799], [2.518, 1.454, -1.799], [3.777, 3.634, -1.799], [2.518, 5.814, -1.799], [5.036, 1.454, -1.799], [-1.259, 3.634, -0.257], [-2.518, 5.814, -0.257], [0.0, 1.454, -0.257], [1.259, 3.634, -0.257], [-0.0, 5.814, -0.257], [2.518, 1.454, -0.257], [3.777, 3.634, -0.257], [2.518, 5.814, -0.257], [5.036, 1.454, -0.257], [0.0, 4.361, 0.257], [-1.259, 6.541, 0.257], [1.259, 2.18, 0.257], [2.518, 4.361, 0.257], [1.259, 6.541, 0.257], [3.777, 2.18, 0.257], [5.036, 4.361, 0.257], [0.0, 0.0, 0.257], [-1.259, 2.18, 0.257], [0.0, 4.361, 1.799], [-1.259, 6.541, 1.799], [1.259, 2.18, 1.799], [2.518, 4.361, 1.799], [1.259, 6.541, 1.799], [3.777, 2.18, 1.799], [5.036, 4.361, 1.799], [0.0, 0.0, 1.799], [-1.259, 2.18, 1.799], [1.259, 5.088, 2.313], [3.777, 0.727, 2.313], [2.518, 2.907, 2.313], [3.777, 5.088, 2.313], [6.294, 0.727, 2.313], [5.036, 2.907, 2.313], [-1.259, 5.088, 2.313], [1.259, 0.727, 2.313], [-0.0, 2.907, 2.313], [1.254, 5.088, 3.858], [3.77, 0.726, 3.855], [2.516, 2.903, 3.857], [3.776, 5.09, 3.86], [6.293, 0.725, 3.852], [5.033, 2.905, 3.85], [-1.26, 5.093, 3.855], [1.259, 0.723, 3.86], [-0.002, 2.908, 3.851], [-0.003, 5.816, 4.376], [2.516, 1.453, 4.372], [-2.518, 5.811, 4.377], [1.256, 3.635, 4.368], [-0.004, 1.456, 4.368], [5.034, 1.453, 4.368], [2.514, 5.815, 4.369], [3.776, 3.632, 4.365], [-1.262, 3.634, 4.366], [-0.005, 1.455, 5.903], [5.038, 1.454, 5.907], [2.514, 5.815, 5.907], [1.256, 3.631, 5.908], [0.0, 5.815, 5.91], [-1.261, 3.628, 5.905], [2.516, 1.456, 5.909], [-2.519, 5.812, 5.912], [3.776, 3.63, 5.897], [-0.004, 0.003, 6.423], [1.254, 2.177, 6.423], [3.777, 2.181, 6.421], [2.515, 0.002, 6.423], [-2.522, 4.357, 6.419], [2.522, 4.358, 6.418], [-0.004, 4.358, 6.421], [-1.256, 2.175, 6.428], [5.035, 0.003, 6.422], [-0.005, 4.364, 7.959], [3.776, 2.18, 7.96], [2.516, 4.363, 7.96], [-2.512, 4.358, 7.957], [-1.253, 2.183, 7.962], [0.0, -0.002, 7.967], [1.262, 2.177, 7.965], [2.516, 0.006, 7.967], [5.034, 0.001, 7.963], [2.516, 2.908, 8.472], [5.045, 2.903, 8.466], [0.006, 2.91, 8.478], [1.254, 5.088, 8.471], [6.292, 0.73, 8.476], [3.79, 5.087, 8.478], [3.774, 0.73, 8.477], [1.256, 0.719, 8.494], [-1.262, 5.097, 8.492], [5.046, 2.905, 9.992], [2.513, 2.906, 10.005], [0.001, 2.909, 10.019], [3.788, 5.091, 10.016], [6.291, 0.721, 10.016], [1.256, 5.095, 10.009], [3.765, 0.735, 10.018], [1.252, 0.718, 10.049], [-1.268, 5.102, 10.045], [3.793, 3.619, 10.474], [2.522, 5.797, 10.509], [1.262, 3.641, 10.515], [5.026, 1.451, 10.531], [-0.006, 1.458, 10.532], [-0.006, 5.838, 10.528], [-1.255, 3.639, 10.536], [2.503, 1.462, 10.557], [-2.52, 5.813, 10.63], [3.876, 3.552, 11.818], [2.518, 5.753, 11.891], [-1.237, 3.653, 11.91], [-0.031, 1.468, 11.927], [5.004, 1.446, 11.932], [0.01, 5.911, 11.92], [1.282, 3.647, 11.947], [2.469, 1.484, 11.964], [-2.523, 5.805, 12.04], [6.276, 0.608, 13.281], [2.92, 4.164, 13.288], [-0.103, 4.517, 13.278], [1.146, 2.121, 13.493], [3.632, 0.863, 13.506], [-2.708, 5.894, 14.048], [5.476, 3.072, 14.16], [1.748, 5.475, 15.302], [3.624, 3.046, 15.884], [-0.848, 1.613, 15.913], [-1.081, 4.895, 15.923], [1.825, 1.013, 16.428], [4.61, 0.464, 17.21], [0.864, 3.749, 17.211], [3.656, 5.376, 17.214], [5.543, 3.184, 18.033], [-1.04, 5.935, 18.683], [2.701, 2.635, 18.704], [-0.088, 0.978, 18.684], [1.781, 5.366, 19.399], [4.602, 4.802, 20.114], [4.64, 1.555, 20.1], [-0.129, 3.221, 20.118], [1.792, 1.015, 20.765], [2.73, 3.736, 21.592], [6.479, 0.444, 21.597], [-0.097, 5.366, 21.588], [5.516, 3.183, 22.365]]}, "structure_relaxed_in_r2scan": {"lattice_angstrom": [[7.553, 0.0, 0.0], [-3.777, 6.541, 0.0], [-1.379, 2.046, 36.711]], "species": ["Nb", "Nb", "Nb", "Ir", "Ir", "Nb", "Nb", "Nb", "Nb", "Nb", "Nb", "O", "O", "O", "O", "O", "O", "O", "O", "O", "C", "C", "C", "C", "C", "C", "C", "C", "C", "C", "C", "C", "C", "C", "C", "C", "C", "C", "C", "C", "C", "C", "C", "C", "C", "C", "C", "C", "C", "C", "C", "C", "C", "C", "C", "C", "C", "C", "C", "C", "C", "C", "C", "C", "C", "C", "C", "C", "C", "C", "C", "C", "C", "C", "C", "C", "C", "C", "C", "C", "C", "C", "C", "C", "C", "C", "C", "C", "C", "C", "C", "C", "C", "C", "C", "C", "C", "C", "C", "C", "C", "C", "C", "C", "C", "C", "C", "C", "C", "C", "C", "C", "C", "C", "C", "C", "C", "C", "C", "C", "C", "C", "C", "C", "C", "C", "C", "C", "C", "C", "C", "C", "C", "C", "C", "C", "C", "C", "C", "C", "C", "C", "C", "C", "C", "C", "C", "C", "C", "C", "C", "C", "C", "C", "C", "C", "C", "C", "C", "C", "C", "C", "C", "C", "C", "C", "C", "C", "C", "C", "C", "C", "C", "C", "C", "C", "C", "C", "C", "C", "C", "C", "C", "C", "C", "C", "C", "C", "C", "C", "C", "C", "C", "C", "C", "C", "C", "C", "C", "C", "O", "O", "O", "O", "O", "O", "O", "O", "O", "Nb", "Nb", "Nb", "Nb", "Nb", "Nb", "Ir", "Ir", "Nb", "Nb", "Nb", "Ir", "Nb", "Nb", "Nb", "Ir", "Nb", "Nb", "Nb", "Ir", "Nb", "Nb", "Nb", "Ir", "Nb", "Nb", "Nb", "Ir"], "cartesian_positions_angstrom": [[-1.461, 3.764, -13.868], [2.056, 0.568, -13.864], [1.405, 5.646, -13.799], [3.251, 3.247, -13.198], [-0.44, 5.678, -12.144], [0.247, 2.784, -12.01], [5.212, 1.233, -11.477], [0.102, 0.078, -11.457], [-2.364, 4.201, -11.224], [2.142, 4.58, -11.242], [2.596, 1.584, -11.243], [0.01, 2.916, -9.987], [6.344, 0.684, -9.905], [3.761, 5.068, -9.899], [3.804, 0.738, -9.867], [5.036, 2.817, -9.871], [1.302, 0.718, -9.892], [-1.274, 5.091, -9.858], [2.513, 2.983, -9.839], [1.171, 5.157, -9.767], [0.002, 2.909, -8.577], [6.309, 0.716, -8.5], [-1.264, 5.085, -8.485], [3.785, 0.731, -8.477], [5.038, 2.887, -8.477], [1.267, 0.723, -8.498], [3.776, 5.084, -8.47], [2.515, 2.926, -8.458], [1.244, 5.098, -8.423], [0.006, 1.457, -8.006], [-1.253, 3.627, -7.993], [5.045, 1.445, -7.968], [1.248, 3.634, -7.962], [3.78, 3.632, -7.958], [2.519, 1.457, -7.968], [2.521, 5.815, -7.954], [-2.517, 5.815, -7.967], [-0.012, 5.818, -7.937], [-1.257, 3.629, -6.436], [0.001, 1.458, -6.441], [1.25, 3.63, -6.422], [3.78, 3.634, -6.421], [5.042, 1.448, -6.426], [2.518, 1.456, -6.424], [-0.01, 5.819, -6.412], [2.523, 5.818, -6.418], [-2.52, 5.815, -6.423], [1.256, 2.179, -5.913], [6.296, 2.18, -5.916], [-0.005, 4.36, -5.909], [2.518, 4.36, -5.91], [7.555, 0.003, -5.91], [3.78, 2.178, -5.912], [-2.517, 4.36, -5.912], [5.035, -0.002, -5.904], [2.514, 0.004, -5.903], [-1.255, 2.181, -4.37], [-0.002, 4.36, -4.369], [1.256, 2.181, -4.369], [2.517, 4.361, -4.369], [2.513, 0.003, -4.365], [-2.516, 4.362, -4.369], [3.776, 2.182, -4.37], [7.554, 0.005, -4.368], [5.036, 0.0, -4.366], [5.037, 2.908, -3.856], [3.776, 5.09, -3.857], [6.294, 0.728, -3.854], [-0.0, 2.909, -3.853], [-1.259, 5.089, -3.853], [1.257, 0.73, -3.852], [2.516, 2.908, -3.855], [1.258, 5.087, -3.854], [3.776, 0.728, -3.854], [5.036, 2.907, -2.313], [3.777, 5.088, -2.313], [6.294, 0.727, -2.313], [0.0, 2.907, -2.313], [-1.259, 5.088, -2.313], [1.259, 0.727, -2.313], [2.518, 2.907, -2.313], [1.259, 5.088, -2.313], [3.777, 0.727, -2.313], [-1.259, 3.634, -1.799], [-2.518, 5.814, -1.799], [0.0, 1.454, -1.799], [1.259, 3.634, -1.799], [0.0, 5.814, -1.799], [2.518, 1.454, -1.799], [3.777, 3.634, -1.799], [2.518, 5.814, -1.799], [5.036, 1.454, -1.799], [-1.259, 3.634, -0.257], [-2.518, 5.814, -0.257], [0.0, 1.454, -0.257], [1.259, 3.634, -0.257], [0.0, 5.814, -0.257], [2.518, 1.454, -0.257], [3.777, 3.634, -0.257], [2.518, 5.814, -0.257], [5.036, 1.454, -0.257], [0.0, 4.361, 0.257], [-1.259, 6.541, 0.257], [1.259, 2.18, 0.257], [2.518, 4.361, 0.257], [1.259, 6.541, 0.257], [3.777, 2.18, 0.257], [5.036, 4.361, 0.257], [0.0, 0.0, 0.257], [-1.259, 2.18, 0.257], [0.0, 4.361, 1.799], [-1.259, 6.541, 1.799], [1.259, 2.18, 1.799], [2.518, 4.361, 1.799], [1.259, 6.541, 1.799], [3.777, 2.18, 1.799], [5.036, 4.361, 1.799], [0.0, 0.0, 1.799], [-1.259, 2.18, 1.799], [1.259, 5.088, 2.313], [3.777, 0.727, 2.313], [2.518, 2.907, 2.313], [3.777, 5.088, 2.313], [6.294, 0.727, 2.313], [5.036, 2.907, 2.313], [-1.259, 5.088, 2.313], [1.259, 0.727, 2.313], [0.0, 2.907, 2.313], [1.258, 5.089, 3.855], [3.775, 0.725, 3.854], [2.516, 2.907, 3.856], [3.777, 5.089, 3.855], [6.296, 0.727, 3.852], [5.037, 2.909, 3.853], [-1.259, 5.09, 3.854], [1.259, 0.727, 3.854], [-0.0, 2.906, 3.853], [-0.001, 5.814, 4.373], [2.518, 1.453, 4.369], [-2.518, 5.816, 4.369], [1.256, 3.635, 4.369], [0.0, 1.453, 4.368], [5.035, 1.454, 4.364], [2.517, 5.816, 4.368], [3.776, 3.634, 4.366], [-1.257, 3.635, 4.368], [0.002, 1.452, 5.907], [5.037, 1.456, 5.905], [2.516, 5.817, 5.911], [1.26, 3.634, 5.912], [0.0, 5.814, 5.916], [-1.261, 3.633, 5.909], [2.516, 1.455, 5.91], [-2.517, 5.816, 5.91], [3.779, 3.634, 5.907], [0.001, 0.0, 6.423], [1.257, 2.178, 6.424], [3.776, 2.18, 6.42], [2.516, 0.002, 6.423], [-2.518, 4.364, 6.422], [2.521, 4.363, 6.424], [-0.003, 4.359, 6.422], [-1.254, 2.178, 6.422], [5.034, 0.004, 6.425], [-0.004, 4.365, 7.965], [3.774, 2.182, 7.959], [2.519, 4.362, 7.965], [-2.513, 4.362, 7.962], [-1.252, 2.178, 7.96], [0.003, 0.002, 7.966], [1.258, 2.176, 7.966], [2.516, -0.0, 7.968], [5.031, -0.002, 7.967], [2.511, 2.906, 8.473], [5.045, 2.902, 8.463], [0.004, 2.91, 8.478], [1.254, 5.084, 8.478], [6.293, 0.724, 8.478], [3.787, 5.093, 8.476], [3.77, 0.732, 8.477], [1.259, 0.72, 8.495], [-1.264, 5.094, 8.492], [5.048, 2.901, 9.989], [2.513, 2.908, 10.008], [-0.0, 2.904, 10.021], [3.786, 5.086, 10.016], [6.291, 0.723, 10.022], [1.257, 5.09, 10.015], [3.768, 0.734, 10.02], [1.254, 0.725, 10.06], [-1.266, 5.094, 10.047], [3.793, 3.62, 10.475], [2.522, 5.796, 10.513], [1.258, 3.638, 10.524], [5.026, 1.45, 10.534], [-0.01, 1.456, 10.552], [-0.003, 5.833, 10.531], [-1.253, 3.635, 10.538], [2.506, 1.466, 10.555], [-2.521, 5.812, 10.63], [3.865, 3.562, 11.82], [2.521, 5.736, 11.893], [-1.245, 3.628, 11.911], [-0.044, 1.459, 11.946], [5.007, 1.44, 11.923], [0.001, 5.904, 11.925], [1.274, 3.653, 11.953], [2.47, 1.493, 11.96], [-2.526, 5.807, 12.04], [6.216, 0.594, 13.297], [2.894, 4.139, 13.294], [-0.157, 4.518, 13.278], [1.156, 2.1, 13.511], [3.6, 0.943, 13.532], [-2.768, 5.936, 14.064], [5.47, 3.042, 14.198], [1.778, 5.469, 15.25], [3.624, 3.07, 15.852], [-0.805, 1.608, 15.918], [-1.066, 4.952, 15.922], [1.858, 1.026, 16.433], [4.66, 0.479, 17.216], [0.882, 3.781, 17.224], [3.698, 5.378, 17.236], [5.587, 3.208, 18.02], [-1.002, 5.972, 18.661], [2.774, 2.656, 18.66], [-0.058, 1.004, 18.661], [1.823, 5.381, 19.382], [4.648, 4.79, 20.103], [4.647, 1.565, 20.104], [-0.074, 3.217, 20.103], [1.836, 1.012, 20.745], [2.762, 3.741, 21.548], [6.542, 0.44, 21.539], [-0.052, 5.383, 21.528], [5.567, 3.196, 22.331]]}}], "notes_on_the_results": {"why_null": "Values of interface_energy_J_per_m2 and interface_energy_with_no_reservoir_J_per_m2 that aren't known to be sound are left out.", "notes": ["the search could add or remove atoms at the chemical potentials given, as if from a reservoir"]}, "run_times": ["structure search with the learned potential PET-MAD, 2 runs (219 to 237 atoms): 1,429 to 1,696 s each on 16 vCPUs (AMD EPYC, Intel Xeon).", "r²SCAN relaxation of a contact's cell in our DFT code, 2 runs (219 to 237 atoms): 153 to 756 s each on 16 vCPUs (AMD EPYC, Intel Xeon).", "r²SCAN single point of a contact's cell in our DFT code, 2 runs (219 to 237 atoms): 86 to 187 s each on 16 vCPUs (AMD EPYC, Intel Xeon).", "r²SCAN single point of the bulk semiconductor in our DFT code (2 atoms): 3 s on 16 vCPUs (AMD EPYC).", "r²SCAN single points of the bulk references in our DFT code, 4 runs (1 to 8 atoms): 5 to 15 s each on 8 vCPUs (AMD EPYC, Intel Xeon).", "r²SCAN single points of the bulk references in our DFT code (1 atoms): 5 s on 16 vCPUs (AMD EPYC)."]}